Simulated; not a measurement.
{"formula": "Na3CeSb2S6", "space_group": "C2/m", "property": "effective masses", "method": {"name": "r²SCAN without spin–orbit coupling or phonons, as the bare bands' conductivity masses, averaged over each edge's carriers at 300 K", "program": "The DFT code and BoltzTraP2 26.3.1", "known_error": "We have no test on magnets or on bands as narrow as its holes', whose masses depend strongly on the functional, and whose real carriers often hop as small polarons."}, "notes": ["A carrier's mass is the harmonic mean over directions.", "The distance to the next band is the least at one k-point, among the states within 0.1 eV of the edge.", "A density-of-states mass is that of one band with both spins which would hold as many carriers.", "Spin–orbit coupling on its heavy atoms can change the masses markedly.", "The moments are held in their order, which a real crystal may have lost at 300 K. Another order, even of nearly the same energy, can halve or double a heavy mass.", "Values are capped at 50 mₑ. A heavier mass is only rough, and the interpolation's noise can make it far too light.", "Coordinates of k are in the reciprocal axes of the conventional cell.", "The remaining notes are on the crystal's structure and ground state.", "r²SCAN leaves the 4f electron of trivalent Ce at the Fermi level, which can make an insulator a metal. A partly filled 4f shell has several states in r²SCAN, and a calculation can end in one that is up to 0.1 eV per atom above the lowest.", "r²SCAN can choose the wrong magnetic order, or give one to a crystal that really has none."], "caution": "Some of these results are doubtful; see the notes after them.", "values": {"electron_mass_mₑ": 1.8, "electron_masses_by_direction_mₑ": {"along a": 1.2, "along b": 1.4, "normal to the ab plane": 8.1}, "electron_density_of_states_mass_mₑ": 2.7, "effective_density_of_conduction_states_at_300_K_per_cm3": 1.1e+20, "conduction_bottom_at": "Γ", "distance_to_the_next_conduction_band_of_its_spin_eV": 0.08, "distance_to_the_conduction_bottom_of_the_other_spin_eV": 0.05, "hole_mass_mₑ": "over 50", "hole_masses_by_direction_mₑ": {"at 7° from [10−1]": "over 50", "at 7° from [101]": "over 50", "along b": "over 50"}, "hole_density_of_states_mass_mₑ": 23, "effective_density_of_valence_states_at_300_K_per_cm3": 2.9e+21, "valence_top_at": "zone-boundary point k = (0.5, 0.5, 0)", "distance_to_the_next_valence_band_of_its_spin_eV": 1.1, "distance_to_the_valence_top_of_the_other_spin_eV": 1.1}, "structure": {"cell": {"a": 7, "b": 12.13, "c": 7.047, "beta": 109.31}, "sites": [["Na", "2a", 0, 0, 0], ["Na", "4g", 0, 0.3311, 0], ["Ce", "2d", 0, 0.5, 0.5], ["Sb", "4h", 0, 0.1668, 0.5], ["S", "4i", 0.2361, 0, 0.7344], ["S", "8j", 0.2482, 0.3289, 0.7323]], "relaxed_in": "r²SCAN", "starting_structure": "a calculated one from the Alexandria database"}, "ground_state": {"method": "r²SCAN", "program": "dft", "energy_above_hull_meV_per_atom": 39, "magnetic_order": "ferromagnetic", "kind_of_order_is_decided_in_this_method": false}, "notes_on_the_results": {"notes": ["Holes, whose edge lies at the zone-boundary point k = (0.5, 0.5, 0): 1000 mₑ at 7° from [10−1], 1100 at 7° from [101] and 1300 along b, with a harmonic mean of 1100. Their density-of-states mass, that of one band with both spins which would hold as many carriers as all their valleys do, is 23.5 mₑ. At the edge's own wavevector, the next band of its spin lies 1.13 eV lower. Among the states within 0.1 eV of the edge, that vertical distance falls to about 1.10 eV. The other spin's edge lies about 1.10 eV lower.", "HSE06 puts the conduction bottom near k = (0, 0, 0.33), so the electrons' masses may differ from these.", "HSE06 puts the valence top at zone-boundary point k = (0, 1, 0), so the holes' masses may differ from these.", "The gap of these bands, 0.93 eV, is well under HSE06's, 2.42, so their edges may be other states than the real ones, or have other shapes.", "The conduction band may be cerium's 4f, which r²SCAN misplaces.", "The remaining notes are on the crystal's structure and ground state.", "The magnetic order is undecided, since the lowest states are too close to rank with confidence.", "The magnetic order is in doubt, since the runs that ranked the orders may have filled the orbitals differently.", "Beside the open 4f shell of trivalent Ce, the gap in r²SCAN usually opens at the 4f levels, and one of this size was typically a third of HSE06's in our tests."]}, "run_times": {"this_property": ["r²SCAN single point with band energies, 6 runs (12 atoms, 135 k-points, spin-polarised): from 92 s (bands at 291 k-points) to 2.7 min (bands at 320 k-points) on 16 vCPUs (Intel Xeon), summing to 12 min.", "BoltzTraP2, band interpolation and Boltzmann transport (12 atoms, 8 bands, 585 irreducible k-points): 6 s on 4 vCPUs (AMD EPYC).", "Together these used 3.3 vCPU-hours."]}}